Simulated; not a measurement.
{"formula": "CdGaSbS", "space_group": "R3m", "property": "point defect", "of": {"defect": "O on Sb's site"}, "method": {"name": "HSE06 supercell at one k-point, with the atoms held where r²SCAN+rVV10 left them after a search in PBEsol, and corrected for its size", "program": "VASP 6.6.1, with our DFT code for the band gap and the permittivities, and pydefect 0.10.1 for the correction", "known_error": "Twenty donors' levels were 0.13 eV from measured ones on average, but the eight deeper than 0.1 eV were 0.3 off and the worst 1.2."}, "notes": ["Charges from +1 to −1 were calculated, in a supercell of 48 atoms whose images lie 11.2 Å apart. There, at one mean-value k-point, away from Γ, VASP relaxed eleven defect structures with PBEsol, and then, with r²SCAN+rVV10, the best at each charge that the defect held. A relaxation stops, often at its first step in the second functional, once it is predicted to gain under 4 meV more in the first or 8 meV in the second, and that gain is counted. One that runs out of steps may have up to 50 meV left. The size correction (after Kumagai and Oba) uses a static permittivity of 11.7 to 12.4 by axis.", "Only the nearest neighbours are listed, so longer bonds may be left out.", "A shallow level's depth isn't the hybrid's own, since the model takes its mass and permittivity from the study in r²SCAN.", "The remaining notes are on the crystal's structure and ground state.", "Without spin–orbit coupling, a narrow gap in r²SCAN+rVV10 of a compound of Sb, Te, Hg or Tl can be too wide as well as too narrow.", "With spin–orbit coupling a gap in r²SCAN+rVV10 is usually too narrow, so it needn't be nearer the real one than the gap without."], "values": {"host_band_gap_eV": 0.91, "stable_charges": [1, 0], "transition_levels": [{"charges": "+1/0", "above_valence_band_eV": 0.9, "below_conduction_band_eV": 0.01, "kind": "shallow donor"}]}, "structure": {"cell": {"a": 4.239, "c": 20.65}, "sites": [["Cd", "3a", 0, 0, 0], ["Ga", "3a", 0, 0, 0.489], ["Sb", "3a", 0, 0, 0.8655], ["S", "3a", 0, 0, 0.3762]], "relaxed_in": "r²SCAN+rVV10", "starting_structure": "a calculated one, made by putting other elements into a structure from the Materials Project or the Crystallography Open Database and relaxing it with the learned potential PET-OMat"}, "ground_state": {"method": "r²SCAN+rVV10", "program": "our DFT code", "energy_above_hull_meV_per_atom": 14, "magnetic_order": "none"}, "repeats": [{"of": "the study of a defect in HSE06", "report": ["Our DFT code repeated one HSE06 run for each charge that counts, on the structure that was picked from VASP's runs, with its own PAW files. Counting from the valence-band top, it has (+1/0) shallow, about 0.013 eV from the conduction-band bottom by a hydrogen-like model (shallow, about 0.013 eV from the conduction-band bottom by a hydrogen-like model). VASP's values are in brackets. Any hydrogen-like estimate comes from our DFT code's own mass. The gap, the step from the supercell's k-point to the true valence-band top and the permittivity weren't repeated. Our DFT code's orbitals weren't examined, so VASP's runs decide which states count. A shallow level is a hydrogen-like estimate, and the search for a deeper state wasn't repeated.", "VASP finds no acceptor level, and the states that our DFT code repeated give none."], "run_times": {"this_calculation": ["Our DFT code, HSE06 single point, 4 runs (48 atoms, 1 k-point): from 32 s (charged cell) to 92 s on 16 vCPUs, summing to 4.5 min.", "pydefect, finite-size charge corrections, 2 runs: 2 s each on 4 vCPUs (Intel Xeon).", "Our DFT code, r²SCAN+rVV10 single point with band energies (4 atoms, 196 k-points, bands at 26 k-points): 11 s on 4 vCPUs (Intel Xeon).", "Together these used 73 vCPU-minutes."]}}], "notes_on_the_results": {"notes": ["VASP then ran HSE06 on three of the defect's structures and on the perfect cell, with the atoms held. Those are the states that were stable in r²SCAN or might become so, and the hybrid hasn't tested any other charge. The valence-band top is the perfect cell's highest level, moved by r²SCAN's step from its k-point to the true top, and the gap of 0.9 eV is HSE06's by our DFT code. These values leave out spin–orbit coupling, which narrows the ground state's gap by 0.20 eV.", "As the Fermi level rises through the gap, the defect's charge goes from +1 to 0. (+1/0) is shallow: no deeper state of its electron was found, and a hydrogen-like model with a calculated band mass of 0.14 free-electron masses binds it by roughly 0.013 eV. No negative state was found to be stable in the gap (though the crossing (+1/−1) lies only 0.04 eV inside the conduction band).", "Counting from the valence-band top, the study from r²SCAN+rVV10's energies, in the same gap, has (+1/−1) at 0.75 eV.", "At a charge of +1, it has 3 Ga at 1.99 to 2.02 Å, where Sb had 3 Ga at 2.60 Å and 1 Cd at 2.78 Å (of which 1 Cd is now 4.21 Å away), and lies 0.7 Å off the site, and one Cd atom has moved 0.7 Å away from the defect's site."]}, "run_times": {"this_property": ["Our DFT code, r²SCAN single point, 2 runs (4 atoms): 6 s (108 k-points) and 8 s (392 k-points) on 4 vCPUs (AMD EPYC).", "Our DFT code, r²SCAN single point with band energies, 4 runs (4 atoms): from 5 s (196 k-points, bands at 4 k-points) to 13 s (242 k-points, bands at 150 k-points) on 4 vCPUs (AMD EPYC), summing to 32 s.", "Our DFT code, HSE06 single point with band energies (4 atoms, 196 k-points, bands at 1 k-point): 36 s on 16 vCPUs (AMD EPYC).", "Our DFT code, r²SCAN DFPT Γ-point phonons, permittivity and Born charges with their ground state (4 atoms, 392 k-points, further k-points of its own for the field's response): 1.7 min on 4 vCPUs (AMD EPYC).", "pydefect, finite-size charge corrections, 13 runs: 2 to 3 s each on 4 vCPUs (AMD EPYC), summing to 28 s.", "Its runs, timed or not, include those on the perfect crystal, and the semilocal search for the defect's structures."]}}